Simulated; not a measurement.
{"formula": "CsRbMgF4", "space_group": "I4mm", "property": "orbital make-up of the electronic states", "method": {"name": "r²SCAN, with Löwdin's projections of the states", "program": "our DFT code", "known_error": "In our tests on 61 crystals, our DFT code and VASP agreed within 0.05 eV on a centre and 1 point on a share nine times in ten, but another choice of orbitals often changes a share by 10 to 60% of itself, and typically moves a centre by 0.1 eV, or by 0.3 for an early metal's d and 0.7 for a metal's p."}, "notes": ["Our DFT code projects the states on free atoms' orbitals, made orthogonal by Löwdin's method, and our own script averages over energy, so counts and shares are approximate.", "A shell's centre is the mean energy of the middle 80% of its filled states, over all its element's atoms, and its marks are the means around their 10% and 90% points. Its count includes its share of the bonds, so a formally empty shell has one too.", "What a shell has below the lowest energy that is counted, as in the 2s bands of N, O and F, is left out, so its count can be short.", "Energies are from the valence-band top, and states are counted down to −12 eV, or −17 for Cs 5p and Rb 4p. A shell may have gaps between its marks, so its centre is a mean and needn't be a level. Weight in a distant band can pull a mark far out, and the centre too.", "The shares of the highest filled and the lowest empty state are means over any states that are degenerate with them. Those within 0.3 eV can differ, since a flatter band nearby can outweigh that state.", "The empty d shell of Cs isn't projected on, so the other atoms' shares take in part of that weight.", "These states are calculated without spin–orbit coupling, which would split Cs 5p and Rb 4p.", "The remaining notes are on the crystal's structure and ground state.", "The gap of a halide in r²SCAN is typically 25 to 35% too narrow, by our tests."], "caution": "Some of these results are doubtful; see the notes after them.", "values": {"filled_shells": {"Cs 5p": {"electrons_per_atom": 5.9, "centre_eV": -4.68, "lower_mark_eV": -5.1, "upper_mark_eV": -2.9}, "Rb 4p": {"electrons_per_atom": 6.0, "centre_eV": -7.35, "lower_mark_eV": -7.5, "upper_mark_eV": -7.2}, "F 2p": {"electrons_per_atom": 5.8, "centre_eV": -1.01, "lower_mark_eV": -2.4, "upper_mark_eV": -0.3}}, "shares_within_0.3_eV_of_the_valence_band_top_percent": {"F 2p": 94, "the rest": 6}, "shares_within_0.3_eV_of_the_conduction_band_bottom_percent": {"F 2p": 1, "the rest": 99}, "shares_of_the_highest_filled_state_percent": {"F 2p": 91, "the rest": 9}, "shares_of_the_lowest_empty_state_percent": {"the rest": 100}}, "structure": {"cell": {"a": 4.117, "c": 14.399}, "sites": [["Cs", "2a", 0, 0, 0], ["Rb", "2a", 0, 0, 0.2964], ["Mg", "2a", 0, 0, 0.656], ["F", "2a", 0, 0, 0.5184], ["F", "2a", 0, 0, 0.7933], ["F", "4b", 0, 0.5, 0.1576]], "relaxed_in": "r²SCAN", "starting_structure": "a calculated one from the Alexandria database"}, "ground_state": {"method": "r²SCAN", "program": "our DFT code", "energy_above_hull_meV_per_atom": 9, "magnetic_order": "none"}, "notes_on_the_results": {"notes": ["The highest energy at which Cs 5p holds most of the states is −4.15 eV, and the next band begins 0.80 eV above that. The highest energy at which Rb 4p holds most of the states is −7.10 eV, and the next band begins 1.75 eV above that.", "The rest of the states lies in shells that aren't named, such as most elements' outer s, or in no orbital, as between the atoms. At the conduction-band bottom it is so large that the named shells are a poor description. Most metals' empty p shells aren't projected on, so their neighbours' counts and shares take in part of that weight."]}, "run_times": {"this_property": ["Our DFT code, r²SCAN single point with density of states (7 atoms, 7×7×7 k-mesh, 14×14×14 k-mesh for the density of states): 15 s on 16 vCPUs (Intel Xeon)."]}}